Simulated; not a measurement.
{"formula": "V4Mn5Zn", "space_group": "P4/mmm", "property": "magnetic ground state among collinear orders", "method": {"name": "r²SCAN", "program": "dft", "known_error": "On metals of V to Ni other than oxides and halides in our tests, it told rightly whether a magnet has a net moment or is an antiferromagnet in 82 of 96, made strong magnets' net moments 14% too large on average, and gave moments to 13 of 22 that have no magnetic order. Its competing phases and elements may have used any of our builds. Put on one zero, their energies agreed within 0.13 meV per atom in nine of ten, but about one magnetic run in fifty ended in another state."}, "notes": ["The moments are spins alone, and a site's is that within a sphere whose radius is about 0.4 of its atom's shortest bond.", "A label such as V1 counts that element's sites, in the structure's order.", "Plain r²SCAN's moments in the antiferromagnetic metals that we tested were about right where the measured ones are large, but 1 to 2 μB too high where those are about 2 μB or less. Plain r²SCAN also gives moments, small or large, to many metals that have no magnetic order.", "r²SCAN's large moments on V or Mn made several metals' volumes over 5% too large in our tests."], "caution": "Some of these results are doubtful; see the notes after them.", "structure": {"cell": {"a": 3.053, "c": 14.643}, "sites": [["V", "2g", 0, 0, 0.1014], ["V", "2g", 0, 0, 0.3056], ["Mn", "1c", 0.5, 0.5, 0], ["Mn", "2h", 0.5, 0.5, 0.2008], ["Mn", "2h", 0.5, 0.5, 0.3977], ["Zn", "1b", 0, 0, 0.5]], "relaxed_in": "r²SCAN", "starting_structure": "a calculated one from the Alexandria database"}, "values": {"magnetic_order": "antiferromagnetic", "kind_of_order_is_decided_in_this_method": true, "net_moment_μB_per_formula_unit": 0.0, "site_moments_μB": {"V1": [2.13, -2.13], "V2": [2.01, -2.01], "Mn1": [2.9, -2.9], "Mn2": [2.96, -2.96], "Mn3": [3.31, -3.31]}, "list_of_orders": [{"order": "the ground state's order (spins opposed in all of the Mn3–V2 pairs at 2.55 Å, all of the Mn2–V1 pairs at 2.60 Å, none of the Mn2–Mn3 pairs at 2.91 Å, none of the Mn1–Mn2 pairs at 2.96 Å, none of the Mn3–Mn3 pairs at 3.02 Å and all at 3.05 Å)", "energy_meV_per_magnetic_atom": -19.1}, {"order": "Mn opposed to V (spins opposed in all of the Mn3–V2 pairs at 2.55 Å, all of the Mn2–V1 pairs at 2.60 Å, none of the Mn2–Mn3 pairs at 2.91 Å, none of the Mn1–Mn2 pairs at 2.96 Å, none of the Mn3–Mn3 pairs at 3.02 Å and none at 3.05 Å)", "energy_meV_per_magnetic_atom": 0}, {"order": "spins opposed in all of the Mn3–V2 pairs at 2.55 Å, all of the Mn2–V1 pairs at 2.60 Å, none of the Mn2–Mn3 pairs at 2.91 Å, half of the Mn1–Mn2 pairs at 2.96 Å, none of the Mn3–Mn3 pairs at 3.02 Å and all at 3.05 Å (2.0 μB on only 3/4 of the V)", "energy_meV_per_magnetic_atom": 66}]}, "ground_state": {"method": "r²SCAN", "program": "dft", "energy_above_hull_meV_per_atom": 10}, "notes_on_the_results": {"notes": ["By their coarse meshes of k-points, the list's energies can be several meV off.", "Spins are opposed in all of the Mn3–V2 pairs at 2.55 Å and in all of the Mn2–V1 pairs at 2.60 Å. The spins form alternating (001) layers, 1.4 to 3.0 Å apart.", "This is the lowest state found from 71 collinear starts. The list's distances and energies, per V or Mn atom, are from rougher runs with fewer k-points, on the structure relaxed from parallel spins. With the two compared states relaxed and with the full k-points, this state lies 22 meV per V or Mn atom below the state that parallel spins led to. Some spins of a parallel start turned over by themselves, so there is no relaxed parallel state to compare with. The list leaves out further states, from +70 up."]}}